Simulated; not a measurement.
{"formula": "ZrMo2", "space_group": "Fd-3m", "property": "the elastic constants, and the bulk, shear and Young's moduli", "method": {"name": "small strains, starting from the crystal as relaxed in PBE", "program": "our DFT code", "run_in": "PBE", "as_run": ["Our DFT code strained the relaxed crystal, in PBE."], "in_general": "The cell is strained slightly along each independent direction, its atoms are relaxed, and the elastic constants are read from the stresses, in the ground state's own method and magnetic order. The moduli are Hill's means for a dense polycrystal at 0 K. They say how a perfect crystal gives at first, and nothing of when it yields or breaks. Our DFT code, VASP or ABINIT gives the forces and stresses, and our own scripts fit the constants to them. Outside our DFT code they also relax the atoms, and they correct VASP's stress for its cutoff."}, "notes": ["Our DFT code strained the relaxed crystal, in PBE."], "structure": {"origin_choice": 2, "cell": {"a": 7.613}, "sites": [["Zr", "8a", 0.125, 0.125, 0.125], ["Mo", "16d", 0.5, 0.5, 0.5]], "relaxed_in": "PBE", "starting_structure": "a measured one from the Crystallography Open Database"}, "values": {"bulk_modulus_in_GPa": 189, "shear_modulus_in_GPa": 58, "Young's_modulus_in_GPa": 157}, "notes_on_the_results": {"notes": ["Elastic constants in GPa (atoms relaxed under strains of about 2%): C₁₁ = 255, C₁₂ = 155, C₄₄ = 63.9.", "A polycrystal, by Hill's mean: bulk modulus 189 GPa, shear modulus 57.9 GPa, Young's modulus 157 GPa, Poisson's ratio 0.36."]}, "run_times": {"this_calculation": ["Our DFT code, PBE relaxation in a fixed cell for the elastic constants, 2 runs (6 atoms, 13×13×13 k-mesh, 3 steps): 10 to 12 s each on 16 vCPUs (AMD EPYC)."]}}